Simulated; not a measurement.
{"formula": "C3H5BrN2O", "space_group": "P2_1/c", "property": "effective masses", "method": {"name": "r²SCAN+rVV10 without spin–orbit coupling or phonons, as the bare bands' conductivity masses, averaged over each edge's carriers at 300 K", "program": "The DFT code and BoltzTraP2 26.3.1"}, "notes": ["A carrier's mass is the harmonic mean over directions.", "The distance to the next band is the least at one k-point, among the states within 0.1 eV of the edge.", "Values are capped at 50 mₑ. A heavier mass is only rough, and the interpolation's noise can make it far too light.", "Coordinates of k are in the reciprocal axes of the conventional cell.", "The remaining notes are on the crystal's structure and ground state.", "In a crystal of molecules, the gap in r²SCAN+rVV10 was typically 35 to 45% narrower than by G₀W₀ in our tests."], "caution": "Some of these results are doubtful; see the notes after them.", "structure": {"cell": {"a": 4.311, "b": 10.911, "c": 11.714, "beta": 107.92}, "sites": [["C", "4e", 0.1081, 0.077, 0.2088], ["C", "4e", 0.2044, 0.5496, 0.8653], ["C", "4e", 0.352, 0.5955, 0.7869], ["H", "4e", 0.0181, 0.1988, 0.4008], ["H", "4e", 0.0097, 0.1512, 0.1476], ["H", "4e", 0.1941, 0.5813, 0.9512], ["H", "4e", 0.364, 0.529, 0.6183], ["H", "4e", 0.4911, 0.678, 0.7904], ["O", "4e", 0.1323, 0.6295, 0.1401], ["N", "4e", 0.0553, 0.0568, 0.3135], ["N", "4e", 0.2907, 0.5155, 0.6927], ["Br", "4e", 0.3947, 0.1815, 0.9778]], "relaxed_in": "r²SCAN+rVV10", "starting_structure": "a measured one from the Crystallography Open Database"}, "values": {"electron_mass_mₑ": 2.0, "electron_masses_by_direction_mₑ": {"along b": 1.3, "at 4° from the normal to the ab plane": 2.0, "at 4° from a": 3.8}, "electron_density_of_states_mass_mₑ": 2.0, "effective_density_of_conduction_states_at_300_K_per_cm3": 7e+19, "conduction_bottom_at": "zone-boundary point k = (0.5, 0, 0)", "distance_to_the_next_conduction_band_eV": 0.12, "hole_mass_mₑ": 3.7, "hole_masses_by_direction_mₑ": {"along a": 1.3, "normal to the ab plane": 38, "along b": "over 50"}, "hole_density_of_states_mass_mₑ": 8.8, "effective_density_of_valence_states_at_300_K_per_cm3": 6.6e+20, "valence_top_at": "Γ", "distance_to_the_next_valence_band_eV": 0.0}, "ground_state": {"method": "r²SCAN+rVV10", "program": "dft", "energy_above_hull_meV_per_atom": 344, "magnetic_order": "none"}, "notes_on_the_results": {"notes": ["Holes, whose edge lies at Γ: 1.31 mₑ along a, 38.2 normal to the ab plane and 74 along b, with a harmonic mean of 3.75. Their density-of-states mass, with all bands and valleys, is 8.83 mₑ. Two bands meet at the edge, to within 5 meV.", "With spin–orbit coupling the valence top is at a point near k = (0, 0.25, 0), so the holes' masses may differ from these."], "on_the_method": {"known_error": "We have no test on crystals of molecules or on bands as narrow as its holes', whose masses depend strongly on the functional, and whose real carriers often hop as small polarons."}}, "run_times": {"this_property": ["r²SCAN+rVV10 single point with band energies, 6 runs (48 atoms, 20 k-points): from 6 s (bands at 22 k-points) to 85 s (bands at 320 k-points) on 16 vCPUs, summing to 3.1 min.", "BoltzTraP2, band interpolation and Boltzmann transport (48 atoms, 14 bands, 529 irreducible k-points): 22 s on 4 vCPUs (AMD EPYC).", "Together these used 52 vCPU-minutes."]}}